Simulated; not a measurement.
{"formula": "IrV3O9", "space_group": "C2/c", "property": "point defect", "of": {"defect": "interstitial V"}, "method": {"name": "r²SCAN supercell at one k-point, searched from several starting structures in PBEsol, corrected for its size, and set against HSE06's band edges", "program": "VASP 6.6.1, with our DFT code for the band edges and the permittivity, and pydefect 0.10.1 for the correction"}, "notes": ["Charges from +3 to −1 were calculated, in a supercell of 78 atoms whose images lie 10.1 Å apart. There, at one mean-value k-point, away from Γ, VASP relaxed 28 defect structures with PBEsol, and then, with r²SCAN, the best at each charge that the defect held. A relaxation stops, often at its first step in the second functional, once it is predicted to gain under 4 meV more in the first or 8 meV in the second, and that gain is counted. One that runs out of steps may have up to 50 meV left. The size correction (after Kumagai and Oba) uses a static permittivity of 10.7 to 13.1 by axis.", "O₂ is taken as no richer than at 1000 K and 1 bar, and all else is at 0 K."], "caution": "Some of these results are doubtful; see the notes after them.", "structure": {"cell": {"a": 14.072, "b": 6.981, "c": 10.053, "beta": 126}, "sites": [["Ir", "4c", 0.25, 0.25, 0], ["V", "4e", 0, 0.4746, 0.25], ["V", "8f", 0.1221, 0.1002, 0.1814], ["O", "4a", 0, 0, 0], ["O", "8f", 0.0732, 0.327, 0.1953], ["O", "8f", 0.1026, 0.3922, 0.9095], ["O", "8f", 0.1619, 0.0392, 0.8418], ["O", "8f", 0.2314, 0.1254, 0.1613]], "relaxed_in": "r²SCAN", "starting_structure": "a calculated one from the Alexandria database"}, "values": {"host_band_gap_eV": 1.67, "stable_charges": [2, 1, 0], "transition_levels": [{"charges": "+2/+1", "above_valence_band_eV": 0.52, "below_conduction_band_eV": 1.15}, {"charges": "+1/0", "above_valence_band_eV": 1.08, "below_conduction_band_eV": 0.59}], "formation_energy_with_fermi_level_at_valence_band_top_eV": {"+3": 2.39, "+2": 2.17, "+1": 2.69, "0": 3.78}, "formation_energy_with_fermi_level_in_mid_gap_eV": 3.53, "growth_for_these_energies": {"favours_the_defect": "most", "chemical_potentials_from_elements_at_0_K_eV": {"V": -5.16}, "in_equilibrium_with": ["solid V₂O₅ from our own calculations", "solid V₆O₁₃ from the Materials Project"]}, "unpaired_electrons": {"+2": null, "+1": null, "0": 3}, "capture_of_a_carrier": {"charge_before": 0, "captures": "hole", "zero_phonon_line_eV": 1.08, "relaxation_energy_eV": 0.38, "mean_phonon_energy_meV": 60, "huang_rhys_factor": 6.3, "classical_barrier_to_nonradiative_capture_eV": 0.33, "emission_peak_if_radiative_eV": 0.7, "emission_width_at_300_K_eV": 0.39}}, "ground_state": {"method": "r²SCAN", "program": "our DFT code", "energy_above_hull_meV_per_atom": 4, "magnetic_order": "none"}, "notes_on_the_results": {"notes": ["Aligned by the mean electrostatic potential, HSE06's valence-band top lies 0.53 eV below r²SCAN's, and its conduction-band bottom 0.40 eV above r²SCAN's, whose gap is 0.73 eV with the supercell's settings. These values leave out spin–orbit coupling, which narrows the ground state's gap by 0.07 eV. Unless it is said below, a deep level stays put while those edges move, so its depth changes by that edge's shift.", "At a charge of +2, with one unpaired electron and 55% of the atoms' spin on one V, it has 6 O at 1.97 to 2.17 Å, and 2 O atoms have moved 0.6 to 0.9 Å off their sites. At a charge of +1, with two unpaired electrons and 53% of the atoms' spin on one V, it has 6 O at 2.10 to 2.18 Å, and 2 O atoms have moved 0.6 to 0.8 Å off their sites. At a charge of 0, with three unpaired electrons and 78% of the atoms' spin on four V, it has 6 O at 1.96 to 2.22 Å, and one O atom has moved 0.9 Å towards it.", "These energies put the crystal 4 meV per atom above its competing phases of other formulas, which is within the functional's error, so it is taken as level with them, which narrows the chemical potentials' range or fixes them. From its element at 0 K, whatever else that would form, it costs 5.16 eV less.", "At a charge of 0 the defect can capture a hole from the valence-band top, which frees 1.08 eV. The atoms then move, by 2.2 amu^½ Å in mass-weighted distance, and give 0.38 eV to phonons, so the emission peaks at 0.70 eV. Of that relaxation, 0.09 eV is the correction for the cell's size, mostly for the ions' polarisation beyond it. The motion and its forces are only those within the cell. By the forces that set off that motion, the phonons' mean energy is 60 meV, and so the Huang–Rhys factor is 6.3. That makes the band 0.35 eV wide at half its height in the cold, and 0.39 eV at 300 K. The two states' parabolas cross 0.33 eV up, which is the classical barrier to capture without light. Any error in HSE06's gap passes into these energies. Stiff modes rule the phonons' mean energy, so the Huang–Rhys factor is a lower bound. This isn't the light of a transition within V's own d or f shells, which wasn't calculated. In our tests in GaN, this method's emission peaks were 0.15 to 0.9 eV too low.", "At a charge of +1 at least one starting structure didn't settle, or rearranged the whole cell, and is left out. Where V has a partly filled d or f shell, its levels are less sure, since r²SCAN misplaces such a shell. The spin isn't settled, since with three unpaired electrons the charge of +2 lies only about 0.01 eV higher than with one; and with four unpaired electrons the charge of +1 lies only about 0.03 eV higher than with two.", "With the Fermi level at the valence-band top, the formation energy is 7.61 eV at a charge of −1. By these runs that charge is never stable, and in a larger cell the defect may not keep it.", "At a charge of +3, where it isn't stable, the last carriers may be the band's own, which only so small a cell holds near the defect. The size correction reaches 1.5 eV, so the energy at a charge of +3 is less sure. The level (+2/+1) lies inside r²SCAN's own valence band, and would leave the gap if it moved with that edge to HSE06's. Only its likeliest places were calculated, so a lower one may have been missed. Only the nearest neighbours are listed, so longer bonds may be left out.", "The remaining notes are on the crystal's structure and ground state.", "In our tests on compounds of Rh, Ir, Pd, Pt or Au with oxygen or a halogen, so narrow a gap in r²SCAN was typically 45 to 65% narrower than HSE06's, which may itself be too wide."], "on_the_method": {"known_error": "This sort of defect wasn't checked systematically, but donors' levels deeper than 0.1 eV were 0.4 eV from measured ones on average, and anion vacancies' 0.6 eV; formation energies were 0.5 eV off for Schottky and Frenkel pairs, nearly all in halides, and a like calculation of neutral oxygen vacancies was 0.8 eV off."}}, "run_times": {"this_property": ["Our DFT code, r²SCAN single point (26 atoms, 30 k-points): 15 s on 4 vCPUs (Intel Xeon).", "Our DFT code, HSE06 single point with band energies (26 atoms, 45 k-points, bands at 3 k-points): 7.9 min on 16 vCPUs (Intel Xeon).", "Our DFT code, r²SCAN single point with band energies (26 atoms, 60 k-points, bands at 4 k-points): 13 s on 16 vCPUs (Intel Xeon).", "Our DFT code, r²SCAN DFPT Γ-point phonons, permittivity and Born charges with their ground state (26 atoms, 60 k-points, further k-points of its own for the field's response): 5.2 min on 16 vCPUs (Intel Xeon).", "pydefect, finite-size charge corrections, 32 runs: 1 to 3 s each on 4 vCPUs (AMD EPYC), summing to 70 s.", "Its runs, timed or not, include those on the perfect crystal, and any on an element, but not those behind its hull of competing phases."]}}